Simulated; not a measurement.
{"formula": "C4H6CuN8", "space_group": "P2_1/c", "property": "magnetic ordering temperature, exchange couplings and magnons", "method": {"name": "r²SCAN+rVV10 fit to collinear orders' energies, with a classical Monte Carlo", "program": "The DFT code and UppASD 6.0.2", "known_error": "Our tests had too few crystals with such spins to give its error."}, "notes": ["These values belong to the calculated collinear order, which may well not be the real one, and another order would have others.", "The couplings are from the energies of collinear orders, with the relaxed crystal held. 13 runs were made, in cells of up to 76 atoms. The k-meshes have 12 to 24 points.", "This fit gave KCuF₃ five times its measured temperature, so with spins on Cu its temperatures may be far too high.", "The model leaves out anisotropy, which can hold a collinear order against a small gain.", "The Curie–Weiss temperature is much rougher than an ordering temperature, and can have the wrong sign where couplings compete.", "A coupling's neighbours are the number of such pairs that an atom of its first site has, on average.", "With the same couplings, quantum spins S would have mean-field and Curie–Weiss temperatures (S + 1)/S times as large as these classical ones.", "The remaining notes are on the crystal's structure and ground state.", "Without a U, the gap in r²SCAN+rVV10 of a compound with moments on an open d shell can be several times too narrow.", "r²SCAN+rVV10 can choose the wrong magnetic order, or give one to a crystal that really has none."], "caution": "Some of these results are doubtful; see the notes after them.", "values": {"curie_temperature_K": null, "mean_field_temperature_K": null, "curie_weiss_temperature_K": 0.089, "model_keeps_the_order": false, "magnon_bandwidth_meV": null, "mean_spins_with_what_they_induce_μB": {"Cu": 1.0}, "chief_couplings": [{"pair": "Cu–Cu", "distance_Å": 5.89, "neighbours": 4, "J_meV": -0.02}, {"pair": "Cu–Cu", "distance_Å": 6.71, "neighbours": 2, "J_meV": 0.04}, {"pair": "Cu–Cu", "distance_Å": 8.0, "neighbours": 4, "J_meV": 0.0}]}, "structure": {"cell": {"a": 6.709, "b": 9.668, "c": 6.736, "beta": 110.38}, "sites": [["Cu", "2a", 0, 0, 0], ["C", "4e", 0.1375, 0.2133, 0.4071], ["C", "4e", 0.2612, 0.505, 0.0179], ["N", "4e", 0.1141, 0.1667, 0.9052], ["N", "4e", 0.1482, 0.0826, 0.3792], ["N", "4e", 0.2788, 0.5922, 0.5501], ["N", "4e", 0.3565, 0.5941, 0.1282], ["H", "4e", 0.2956, 0.6905, 0.6088], ["H", "4e", 0.3075, 0.5959, 0.4107], ["H", "4e", 0.3938, 0.5317, 0.6522]], "relaxed_in": "r²SCAN+rVV10", "starting_structure": "a measured one from the Crystallography Open Database"}, "ground_state": {"method": "r²SCAN+rVV10", "program": "dft", "energy_above_hull_meV_per_atom": 222, "magnetic_order": "ferromagnetic", "kind_of_order_is_decided_in_this_method": false}, "notes_on_the_results": {"notes": ["They are fitted to E = −Σ J e·e over pairs of unit vectors, so a positive J favours parallel spins. There are 5 couplings, out to 8.0 Å, which take in those of longer bonds. Of the couplings, 2 are too small to tell from none, and taken as none. The fit misses the energies by 0.01 meV per spin, where those energies span 0.14 meV per spin. One of the orders lies 0.05 meV per spin below the calculated order.", "All of one atom's couplings add up to: Cu +0.02 meV.", "Cooled in UppASD, the model ends in another collinear order, 0.05 meV per spin below this order. That gain is 82.5% of the cooled state's energy. In that state the Cu–Cu pairs at 5.89 Å that are parallel in this order have a mean cosine of −1.00, and the Cu–Cu pairs at 8.00 Å that are parallel in this order have a mean cosine of −1.00.", "In a classical Monte Carlo (UppASD) the cooled state orders at 0.33 K, against 0.51 K in mean field. Since that state isn't the collinear order that was calculated, neither of its temperatures is given as a value.", "The remaining notes are on the crystal's structure and ground state.", "Its volume ends 10% smaller and its cell's c ends 7% shorter than in the measured structure from which it began. The calculation leaves out thermal and zero-point expansion.", "The magnetic order is undecided, since the lowest states are too close to rank with confidence.", "The gap depends on the order: in r²SCAN+rVV10 and on the same k-points, another state, with opposed spins and no net moment, has a gap that is 0.08 eV wider."]}, "run_times": {"this_property": ["r²SCAN+rVV10 single point, 13 runs (spin-polarised): from 9 s (38 atoms, 24 k-points) to 25 s (76 atoms, 12 k-points) on 16 vCPUs (AMD EPYC), summing to 3.6 min.", "UppASD, classical Heisenberg Monte Carlo temperature scan with the model's ground state (2 spins and 10 couplings per cell, supercells of some thousands of spins): 23 s on 16 vCPUs (AMD EPYC).", "Together these used 64 vCPU-minutes."]}}